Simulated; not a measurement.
{"formula": "Hg3HfSe2F6", "space_group": "P-3m1", "property": "relaxed structure and formation energy", "method": {"name": "r²SCAN", "program": "dft", "known_error": "On oxides and halides in our tests, it missed measured formation enthalpies by 0.07 eV per atom and volumes by 1% on average. Its competing phases and elements may have used any of our builds. Put on one zero, their energies agreed within 0.13 meV per atom in nine of ten, but about one magnetic run in fifty ended in another state."}, "notes": ["A learned potential took the relaxation's first steps, and DFT finished it. No distortion of lower symmetry was looked for, except any that an order of spins or orbitals brings, so the crystal may be unstable against one.", "The values with spin–orbit coupling rest on a further run, with no atom moved. All the others leave it out.", "The hull is built from a list of measured and predicted phases of these elements, in the same method. Most of those were relaxed by a learned potential and then loosely by DFT, which in a few left the potential's cell as it was.", "In our tests the cohesive energies of 22 transition metals missed by 0.4 eV per atom on average, and a compound carries its elements' errors in proportion.", "Our list of phases has no other structure of this formula, so none was compared.", "The gap of a halide in r²SCAN is typically 25 to 35% too narrow, by our tests."], "values": {"formation_energy_eV_per_atom": -2.31, "energy_above_hull_meV_per_atom": 0, "cohesive_energy_eV_per_atom": 3.82, "band_gap_eV": 3.74, "gap_is_direct": false, "least_direct_gap_eV": 4.14, "density_g_per_cm3": 7.53, "volume_Å3_per_atom": 19.34, "magnetic_order": "none", "formation_energy_with_spin_orbit_eV_per_atom": -2.307, "band_gap_with_spin_orbit_eV": 3.76, "least_direct_gap_with_spin_orbit_eV": 4.13, "dimensions_of_bonding": 3, "is_polar": false, "nearest_neighbours_Å": {"Hf–F": 2.01, "Hg–Se": 2.5}, "neighbours": {"Hg": "2 Se at 2.50 Å and 4 F at 2.74 Å", "Hf": "6 F at 2.01 Å [HfF₆ octahedron]", "Se": "3 Hg at 2.50 Å", "F": "1 Hf at 2.01 Å and 2 Hg at 2.74 Å"}, "shortest_distances_of_other_pairs_Å": {"Hg–Hg": 3.65}, "lowest_mixture_of_other_formulas": [{"formula": "Hg3Se2F2", "space_group": "Imma", "share_of_atoms": 0.583, "formation_energy_eV_per_atom": -0.9, "structure_is_by_analogy": true}, {"formula": "HfF4", "space_group": "P4_2/m", "share_of_atoms": 0.417, "formation_energy_eV_per_atom": -4.076, "structure_is_by_analogy": true}], "energy_above_that_mixture_meV_per_atom": -86}, "structure": {"cell": {"a": 7.302, "c": 5.025}, "sites": [["Hg", "3e", 0.5, 0, 0], ["Hf", "1b", 0, 0, 0.5], ["Se", "2d", "1/3", "2/3", 0.2685], ["F", "6i", 0.1313, 0.8687, 0.7248]], "relaxed_in": "r²SCAN", "before_relaxation": {"source": "a guess, made by putting other elements into another crystal's structure, and relaxing or resizing it with learned potentials", "space_group": "P-3m1", "cell": {"a": 7.314, "c": 5.08}, "sites": [["Hg", "3e", 0.5, 0, 0], ["Hf", "1b", 0, 0, 0.5], ["Se", "2d", "1/3", "2/3", 0.2639], ["F", "6i", 0.1315, 0.8685, 0.7229]]}}, "notes_on_the_results": {"notes": ["Through its 2 Se and 4 F, Hg shares edges with 4 Hg, and corners with 4 Hf. Through its 6 F, Hf shares corners with 12 Hg.", "The formation energy is relative to solid Hg, hcp Hf, trigonal Se and F₂ molecules.", "The HfF₄ in the mixture lies 6 meV per atom below a measured form, which is in space group C2/c (COD 1539700).", "No moments survive from a start with parallel spins.", "The band gap is indirect, from M to Γ. The least direct gap lies at a point near k = (0.15, 0.04, 0). Here k is in the reciprocal axes of the conventional cell."]}, "run_times": {"relaxation_and_ground_state": ["The learned potential PET-MAD, first guess at the structure, which DFT may not use (12 atoms): 13 s on 4 vCPUs (Intel Xeon).", "r²SCAN single point, 2 runs (12 atoms, 36 k-points): 6 s and 9 s (spin-polarised) on 4 vCPUs (AMD EPYC).", "r²SCAN relaxation (12 atoms, 36 k-points, 6 steps): 19 s on 4 vCPUs (AMD EPYC).", "r²SCAN relaxation (12 atoms, 200 k-points, 2 steps): 7 s on 16 vCPUs (AMD EPYC).", "r²SCAN single point with band energies, 2 runs (12 atoms, 60 k-points): 14 s (bands at 31 k-points) and 18 s (bands at 55 k-points) on 4 vCPUs (AMD EPYC).", "r²SCAN+SOC single point with band energies (12 atoms, 36 k-points, bands at 10 k-points): 9 s on 16 vCPUs (AMD EPYC).", "Together these used 9.5 vCPU-minutes."]}}